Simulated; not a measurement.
{"formula": "Ag2PuBr6", "space_group": "P2_1/c", "property": "magnetic ground state among collinear orders", "method": {"name": "r²SCAN+rVV10", "program": "dft", "known_error": "On compounds of Ce, Yb and the actinides in our tests, it told rightly whether a magnet has a net moment or is an antiferromagnet in 29 of 41, and gave moments to 30 of 43 that have no magnetic order."}, "notes": ["The moments are spins alone, and a site's is that within a sphere whose radius is about 0.4 of its atom's shortest bond.", "A label such as Br1 counts that element's sites, in the structure's order.", "The values with spin–orbit coupling rest on a further run, with no atom moved and the spins started along c. All the others leave it out. A small change in an actinide's spin doesn't show that the coupling matters little.", "A partly filled 5f shell has several states in r²SCAN, and a calculation can end in one that is up to 0.1 eV per atom above the lowest, with another gap and another ranking of the magnetic orders.", "The moments on plutonium are the spins alone, without the orbital moment, which opposes the spin and is usually as large or larger. The real moments on plutonium, and their order, may be quite different, or they may vanish. With five 5f electrons plutonium's real moment is about 1 μB at most, and with six it is zero, so a larger spin here doesn't mean a larger real moment.", "r²SCAN puts the filled 5f levels of plutonium too high and the empty ones too low, so the real gap may be much wider than r²SCAN's, as it was by 1.5 to 2 eV in our tests of three dioxides.", "The ground state's two gaps alone don't show whether spin–orbit coupling has inverted the bands."], "caution": "Some of these results are doubtful; see the notes after them.", "values": {"magnetic_order": "ferromagnetic", "kind_of_order_is_decided_in_this_method": true, "net_moment_μB_per_formula_unit": 4.0, "magnetisation_T": 0.18, "site_moments_μB": {"Pu": 4.1, "Br1": -0.06, "Br2": -0.04, "Br3": -0.04}, "with_spin_orbit": {"sizes_of_spin_moments_μB": {"Pu": 3.87}, "net_spin_moment_μB_per_formula_unit": 3.86}, "without_it_on_the_same_k_points": {"sizes_of_spin_moments_μB": {"Pu": 4.1}, "net_spin_moment_μB_per_formula_unit": 4.0}, "list_of_orders": [{"order": "spins opposed in all of the Pu–Pu pairs at 6.62 Å, half at 7.22 Å and none at 7.37 Å", "energy_meV_per_magnetic_atom": -6.1}, {"order": "spins opposed in all of the Pu–Pu pairs at 6.62 Å, all at 7.22 Å and none at 7.37 Å", "energy_meV_per_magnetic_atom": -4.1}, {"order": "spins opposed in none of the Pu–Pu pairs at 6.62 Å, half at 7.22 Å and none at 7.37 Å", "energy_meV_per_magnetic_atom": -4.0}, {"order": "spins opposed in all of the Pu–Pu pairs at 6.62 Å, none at 7.22 Å and none at 7.37 Å", "energy_meV_per_magnetic_atom": -2.6}, {"order": "parallel spins", "energy_meV_per_magnetic_atom": 0}]}, "structure": {"cell": {"a": 6.619, "b": 7.371, "c": 12.543, "beta": 122.51}, "sites": [["Ag", "4e", 0.3189, 0.1326, 0.8363], ["Pu", "2a", 0, 0, 0], ["Br", "4e", 0.1001, 0.1732, 0.4329], ["Br", "4e", 0.2388, 0.7002, 0.4134], ["Br", "4e", 0.4061, 0.044, 0.2432]], "relaxed_in": "r²SCAN+rVV10", "starting_structure": "a calculated one from the Alexandria database"}, "ground_state": {"method": "r²SCAN+rVV10", "program": "dft", "energy_above_hull_meV_per_atom": 19}, "notes_on_the_results": {"notes": ["By their coarse meshes of k-points, the list's energies can be several meV off.", "The crystal's relaxation moved far from the starting structure.", "The crystal's strongest bonds, judged by their lengths, formed chains before its relaxation, and now form a three-dimensional network.", "This is the lowest state found from 13 collinear starts. The list's distances and energies, per Pu, are from rougher runs with fewer k-points, on the structure relaxed from parallel spins. With the full k-points, and relaxed only where that promised a gain, the best other state (spins opposed in all of the pairs at 6.62 Å, all at 7.22 Å and none at 7.37 Å) lies 1.5 meV per Pu higher. The list leaves out further states, from +0.3 up."]}}